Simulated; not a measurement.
{"formula": "CaB4S7", "space_group": "Pmn2_1", "property": "refractive index and optical absorption", "method": {"name": "r²SCAN by independent particles, moved to HSE06's gap, without excitons, local fields, phonons or spin–orbit coupling", "program": "dft", "known_error": "In our tests on 54 crystals with direct gaps over 1.2 eV, it missed the refractive index measured below the gap by 3% on average, while Abbe numbers were about a quarter too high, and absorption near the edge was often only half the measured."}, "notes": ["The onsets share the error of HSE06's gap. In our tests on 150 semiconductors to which it gave 1 to 4 eV, HSE06 missed the measured gap by 0.3 eV on average, and was up to about 1 eV too narrow in ionic ones.", "The remaining notes are on the crystal's structure and ground state.", "The gap in r²SCAN is typically 20 to 30% too narrow, by our tests."], "values": {"refractive_index_at_long_wavelengths": 2.44, "electronic_permittivity": 5.96, "refractive_index_at_589_nm": 2.53, "refractive_index_at_589_nm_by_polarisation": {"along a": 2.55, "along b": 2.51, "along c": 2.54}, "birefringence_at_long_wavelengths": 0.037, "birefringence_at_589_nm": 0.043, "abbe_number": 22, "onset_of_direct_absorption_at_1_per_μm_eV": 4.14, "onset_above_band_gap_eV": 0.37, "onset_of_direct_absorption_at_10_per_μm_eV": 4.42, "direct_absorption_at_589_nm_per_μm": 0, "efficiency_of_an_ideal_solar_cell_0.5_μm_thick_by_direct_absorption_percent": 0.0}, "structure": {"cell": {"a": 13.165, "b": 5.469, "c": 5.27}, "sites": [["Ca", "2a", 0, 0.1569, 0], ["B", "4b", 0.1228, 0.6694, 0.3721], ["B", "4b", 0.2475, 0.1744, 0.389], ["S", "2a", 0, 0.8238, 0.4878], ["S", "4b", 0.1232, 0.3328, 0.4668], ["S", "4b", 0.1255, 0.7124, 1.0106], ["S", "4b", 0.2402, 0.8385, 0.5111]], "relaxed_in": "r²SCAN", "starting_structure": "a calculated one from the Alexandria database"}, "ground_state": {"method": "r²SCAN", "program": "dft", "energy_above_hull_meV_per_atom": 43, "magnetic_order": "none"}, "notes_on_the_results": {"notes": ["Every transition is moved up by 0.68 eV, which makes the least direct gap 3.82 eV, as in HSE06. The band gap in HSE06 is 3.77 eV, and without phonons nothing is absorbed between the two.", "The transition across r²SCAN's least direct gap, at Γ, is weak: its Kane energy 2|p|²/m is 0.01 eV, as a mean over polarisations (0.00 along a, 0.00 along b and 0.04 along c). The first transition at that point whose mean Kane energy is 1 eV or more lies 1.42 eV higher.", "Direct absorption that is under 1 per μm, but can still matter in a thick piece, begins at the least direct gap of 3.82 eV.", "Some polarisation reaches 1 per μm at 4.10 eV, and at 4.20 eV all of them do, a spread of 0.10 eV. By axis, it is first reached at 4.13 eV along a, 4.20 eV along b and 4.10 eV along c.", "Up to 11 eV, the mean ε₂, smoothed, has a peak of 11 at 7.2 eV."]}, "run_times": {"this_property": ["HSE06 single point with band energies (24 atoms, 18 k-points, bands at 8 k-points): 31 s on 16 vCPUs (AMD EPYC).", "r²SCAN single point with independent-particle optics, 2 runs (24 atoms, 60 k-points): 36 s (1 k-point for the optics, 50 empty bands) and 16 min (88 empty bands) on 4 vCPUs (AMD EPYC).", "Together these used 75 vCPU-minutes."]}}